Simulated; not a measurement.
{"film": "amorphous SiO₂ of low density", "guest": "V", "method": "Plane-wave PAW DFT in our DFT code, at Γ, in fixed periodic cells with one added atom of the guest. Many starts were proposed by a learned potential, and r²SCAN found every structure here, with a cutoff of 330 eV, coarse grids and a held total spin. Energies are single points at those structures, with a free spin and the program's search for lower electronic states, in r²SCAN, r²SCAN+rVV10 and PBEsol at 570 eV, and in HSE06 and DD-PBE0 at 510 eV. (The cutoffs are smooth, and the program's warnings quote their upper ends, 10% higher.) Another method may prefer another site, spin or path than r²SCAN's. DD-PBE0 is PBE0 with 1/ε∞ of exact exchange, here 0.51. A full shell with a wide gap was tested for a magnetic state only in r²SCAN. There is no spin–orbit coupling, and no thermal or zero-point term. A cell's highest filled and lowest empty Kohn–Sham levels are given where they lie at the guest, shifted for its images, which can put them outside the gap.", "cells": "The film is modelled by 5 periodic cells, with no surface, which were chosen from 12 for a low energy and a wide gap. Each was built from chosen groups, with no dangling bond, by Wooten, Winer and Weaire's bond switching on our own rough springs, at a chosen 1.8 g/cm³, so its chemistry is assumed, and a deposited film has more defects. The learned potential PET-MAD-S 1.6 then relaxed each, with or without a brief anneal, and kept whichever of 60 or more local disturbances lowered it, and r²SCAN+rVV10 relaxed it to zero stress. This record uses 2 of them.", "check_against_measurements": "We found no measured energy of solution or charge level to check these against. Ten ions' bonds in silica, two silicate glasses and As₂Se₃ were a mean of 3.7% from those in X-ray absorption, and mostly too long, which missed our mark of 3%. The measured ions have compensating charges nearby, which these lack, and six are in a glass of another composition.", "known_errors": "Cells scatter by a median 0.14 eV, and in 10 trials another seed's first search moved the stablest energy by a mean of 0.15 eV (each about 6% of a typical one), and at worst by 0.65 eV. In cells four times as large, 9 energies at charge +1 moved by a mean of 0.02 eV (about 1%), 16 at +2 by 0.10 eV (2%), and 10 at higher charges by 0.25 eV (5%), and at worst by 0.53 eV. About a tenth of charged sites have a potential that is centred away from the guest, and can be further off. VASP's r²SCAN, at the same structures, differed from 21 energies of solution by a mean of 0.04 eV (1.5%). A search twice as hard found a site over 0.1 eV lower for 16 of 81 charges, and ended that much higher for 3. Real films have rarer and deeper sites, and other defects, than a few small cells do, and their density may differ.", "film_alone": {"atoms_in_a_cell": {"Si": 36, "O": 72}, "density_g_per_cm3": 1.97, "r²SCAN_permittivity_at_Γ_as_a_median_of_three_cells": {"static": 3.31, "optical": 1.98}, "gap_at_Γ_eV": {"r²SCAN": 6.48, "r²SCAN+rVV10": 6.36, "PBEsol": 5.73, "HSE06": 7.53, "DD-PBE0": 10.99}}, "definitions": "An energy of solution is that of moving one atom from its own crystal (bcc V, relaxed in each semilocal method on a dense mesh), or from the vacuum, to the lowest site found in a cell. Any electrons go to or from the middle of that method's gap. A real contact sets another Fermi level, and each eV higher adds the charge × 1 eV, so a negative energy needn't mean that the metal dissolves. A charge is the whole cell's, and needn't be the guest's oxidation state. Its images are corrected by Kumagai and Oba's scheme. Charges from 0 to +2 were tried. A learned potential relaxed over 100 starts in a cell, in its voids and its bonds, and at each charge r²SCAN relaxed the lowest few and some others. The guest replaces no atom, so a slow reaction with the film could end lower. A charge has values only if r²SCAN leaves no loose electron, hole or spin in the film in at least half of the cells, though the film's own bonds may take up or give a pair of electrons. A level under 0 or over the gap lies in a band. Two of the film's atoms count as bonded up to 0.33 Å over their covalent radii's sum, unless both are Si, Ge, B or P and they share two or more N, O or C neighbours. A bond is listed as broken or made only if their distance also changes by over 0.5 Å, and a metal's contacts with metals, Si or Ge aren't listed.", "stablest_charge_at_mid-gap": {"r²SCAN": "+1", "r²SCAN+rVV10": "+1", "PBEsol": "+1", "HSE06": "+1", "DD-PBE0": "+2"}, "its_mean_energy_of_solution_eV": {"from_its_crystal": {"r²SCAN": 1.92, "r²SCAN+rVV10": 1.85, "PBEsol": 3.03}, "from_the_free_atom": {"r²SCAN": -2.73, "r²SCAN+rVV10": -3.06, "PBEsol": -2.94, "HSE06": -2.74, "DD-PBE0": -3.93}}, "references'_moments_μB": {"the_free_atom": 5.0}, "mean_charge_levels_over_the_valence_edge_eV": {"r²SCAN": {"+2/+1": 2.89, "+1/0": 3.87}, "r²SCAN+rVV10": {"+2/+1": 2.88, "+1/0": 3.89}, "PBEsol": {"+2/+1": 2.46, "+1/0": 3.38}, "HSE06": {"+2/+1": 3.76, "+1/0": 4.66}, "DD-PBE0": {"+2/+1": 6.18, "+1/0": 7.0}}, "methods_agree_on": {"the_stablest_charge": false, "the_sign_from_its_crystal": true, "the_sign_from_the_free_atom": true}, "by_charge": {"0": {"mean_from_its_crystal_eV": {"r²SCAN": 2.55, "r²SCAN+rVV10": 2.55, "PBEsol": 3.54}, "mean_from_the_free_atom_eV": {"r²SCAN": -2.1, "r²SCAN+rVV10": -2.36, "PBEsol": -2.43, "HSE06": -1.85, "DD-PBE0": -1.75}, "r²SCAN_lowest_sites": {"cell 1": {"from_its_crystal_eV": 2.39, "film's_bonds_changed": {"broken": {"Si–O": 1}}, "neighbours_Å": "O 1.89, O 2.12, O 2.12, O 2.17, O 2.31", "guest's_Bader_charge_e": 1.51, "cell's_moment_μB": 3.0, "guest's_Hirshfeld_moment_μB": 2.68, "highest_filled_level": {"over_the_film's_valence_edge_eV": 4.03, "share_on_the_guest": 0.81}, "lowest_empty_level": {"over_the_film's_valence_edge_eV": 6.14, "share_on_the_guest": 0.76}, "atoms_within_3.6_Å_of_the_guest_xyz": "O -0.74 -1.73 -0.13; O -0.82 1.75 -0.87; O 1.40 0.65 -1.45; O 1.01 1.79 0.70; O -0.54 0.41 2.21; Si 0.90 2.33 -0.97; Si 0.21 1.90 2.10; Si -1.06 -3.05 -0.94; Si -2.08 1.89 -1.89; Si 2.36 -0.04 -2.56; Si -1.90 -0.16 2.94; O -3.07 -0.10 1.82"}, "cell 2": {"from_its_crystal_eV": 2.71, "film's_bonds_changed": {"broken": {"Si–O": 1}}, "neighbours_Å": "O 1.98, O 2.15, O 2.18, O 2.18, O 2.23, O 2.23", "guest's_Bader_charge_e": 1.52, "cell's_moment_μB": 3.0, "guest's_Hirshfeld_moment_μB": 2.61, "highest_filled_level": {"over_the_film's_valence_edge_eV": 4.17, "share_on_the_guest": 0.79}, "atoms_within_3.6_Å_of_the_guest_xyz": "O 1.09 1.51 -0.67; O -1.19 -1.38 1.14; O -0.53 0.97 1.88; O -2.07 0.67 -0.08; O 0.04 -1.44 -1.70; O 1.35 -1.50 0.94; Si -2.10 0.16 1.65; Si 0.06 -2.24 1.70; Si -2.84 0.08 -1.38; Si 1.99 2.48 0.20; Si 0.77 1.46 2.75; Si 1.03 -0.92 -2.94; Si -1.36 -2.38 -1.84; O -2.62 -1.53 -1.35; O 1.74 2.30 1.81; O 0.47 0.53 -3.34; O -2.15 0.67 -2.72; Si 2.96 -1.80 0.83"}}}, "+1": {"mean_from_its_crystal_eV": {"r²SCAN": 1.92, "r²SCAN+rVV10": 1.85, "PBEsol": 3.03}, "mean_from_the_free_atom_eV": {"r²SCAN": -2.73, "r²SCAN+rVV10": -3.06, "PBEsol": -2.94, "HSE06": -2.74, "DD-PBE0": -3.25}, "r²SCAN_lowest_sites": {"cell 1": {"from_its_crystal_eV": 1.98, "charge_correction_in_that_eV": 0.42, "film's_bonds_changed": "none", "neighbours_Å": "O 2.25, O 2.25, O 2.26, O 2.29", "guest's_Bader_charge_e": 0.94, "cell's_moment_μB": 4.0, "guest's_Hirshfeld_moment_μB": 3.56, "highest_filled_level": {"over_the_film's_valence_edge_eV": 3.51, "share_on_the_guest": 0.85}, "atoms_within_3.6_Å_of_the_guest_xyz": "O -1.70 1.08 1.00; O 1.64 0.94 1.23; O 2.00 -0.93 -0.46; O -0.97 -0.66 -1.97; Si 2.81 0.32 0.27; Si -2.45 0.06 -1.99; O -2.06 1.60 -1.86; O 0.58 -2.72 -1.60; O -3.17 -0.41 -0.60; Si -3.24 0.50 0.73; Si -1.50 2.71 1.32; Si -0.48 -2.06 -2.64; O 0.01 2.92 1.82; Si 2.14 -2.34 -1.35; Si 1.37 2.21 2.27; O 3.12 1.37 -0.91"}, "cell 2": {"from_its_crystal_eV": 1.87, "charge_correction_in_that_eV": 0.44, "film's_bonds_changed": "none", "neighbours_Å": "O 2.15, O 2.23, O 2.24, O 2.28", "guest's_Bader_charge_e": 0.95, "cell's_moment_μB": 4.0, "guest's_Hirshfeld_moment_μB": 3.51, "highest_filled_level": {"over_the_film's_valence_edge_eV": 3.42, "share_on_the_guest": 0.89}, "atoms_within_3.6_Å_of_the_guest_xyz": "O -1.60 -1.04 -0.99; O 1.46 -1.48 -0.82; O 1.02 1.79 0.87; O -1.49 1.22 1.21; Si -0.41 2.45 1.40; O 2.57 -0.51 1.40; Si 2.87 -1.37 0.04; O -2.71 -1.11 1.35; Si -2.63 -1.89 -0.03; Si -1.58 -1.02 -2.65; Si -2.49 0.25 2.15; O -0.12 -1.60 -2.99; Si 1.15 -2.28 -2.24"}}}, "+2": {"mean_from_its_crystal_eV": {"r²SCAN": 2.28, "r²SCAN+rVV10": 2.15, "PBEsol": 3.44}, "mean_from_the_free_atom_eV": {"r²SCAN": -2.37, "r²SCAN+rVV10": -2.77, "PBEsol": -2.54, "HSE06": -2.73, "DD-PBE0": -3.93}, "r²SCAN_lowest_sites": {"cell 1": {"from_its_crystal_eV": 2.39, "charge_correction_in_that_eV": 1.78, "film's_bonds_changed": "none", "neighbours_Å": "O 2.04, O 2.09, O 2.10, O 2.19, O 2.20", "guest's_Bader_charge_e": 1.55, "cell's_moment_μB": 3.0, "guest's_Hirshfeld_moment_μB": 2.69, "highest_filled_level": {"over_the_film's_valence_edge_eV": 0.27, "share_on_the_guest": 0.85}, "lowest_empty_level": {"over_the_film's_valence_edge_eV": 2.63, "share_on_the_guest": 0.78}, "atoms_within_3.6_Å_of_the_guest_xyz": "O 1.06 1.60 0.69; O 1.12 -1.28 -1.22; O -1.52 -1.45 -0.02; O 0.95 -1.50 1.29; O 0.00 1.56 -1.55; Si 1.34 -2.44 -0.02; Si 0.69 2.68 -0.53; Si -2.26 -1.51 1.50; O -2.64 0.00 1.82; Si -1.26 -2.84 -0.95; Si 0.52 -1.61 -2.78; Si 0.33 -1.65 2.87; Si 2.14 1.66 1.98; Si 0.47 1.35 -3.15; O 0.21 -0.20 -3.46; O 0.10 -3.48 -0.28; O -1.19 -2.10 2.55; O 2.80 0.21 2.15; O -0.86 -2.40 -2.45"}, "cell 2": {"from_its_crystal_eV": 2.16, "charge_correction_in_that_eV": 1.7, "film's_bonds_changed": "none", "neighbours_Å": "O 2.14, O 2.17, O 2.22, O 2.29, O 2.42, O 2.42", "guest's_Bader_charge_e": 1.58, "cell's_moment_μB": 3.0, "guest's_Hirshfeld_moment_μB": 2.73, "highest_filled_level": {"over_the_film's_valence_edge_eV": -0.04, "share_on_the_guest": 0.86}, "lowest_empty_level": {"over_the_film's_valence_edge_eV": 2.58, "share_on_the_guest": 0.84}, "atoms_within_3.6_Å_of_the_guest_xyz": "O -1.64 -0.93 -1.01; O 0.37 -2.13 -0.20; O -0.57 1.90 -0.99; O 1.37 0.52 -1.76; O 1.14 0.34 2.11; O -1.39 -0.04 1.98; Si -1.16 -2.50 -0.70; Si -0.27 0.98 2.70; Si 0.57 1.89 -2.21; O -0.52 2.48 2.17; Si -2.17 2.47 -0.99; Si 1.75 -3.06 0.17; Si -3.12 -0.38 -1.64"}}}}, "doubts": ["The cells are too small for a higher charge, which may be stabler."], "run_times": ["the guest's starting places, by geometry alone, 2 runs: 14 to 15 s each on 4 vCPUs (AMD EPYC 9755).", "relaxations with a learned potential, and not DFT, 12 runs (109 atoms): 6 to 21 s each on one shared H100.", "relaxations at each charge, in r²SCAN at the searches' cutoff, in our DFT code, 2 runs (109 atoms): 167 to 198 s each on one H100.", "single points in r²SCAN, then r²SCAN+rVV10, then PBEsol, with the search for lower states, in our DFT code, 8 runs (108 to 109 atoms): 68 to 557 s each on 8 vCPUs (AMD EPYC, AMD EPYC 9755, Intel Xeon).", "single points in HSE06, then DD-PBE0, with the search for lower states, in our DFT code, 2 runs (108 atoms): 13 to 14 s each on one H200.", "single points in HSE06, then DD-PBE0, with the search for lower states, in our DFT code, 6 runs (109 atoms): 34 to 58 s each on one H100.", "relaxations of the film with the guest taken out, in r²SCAN at the searches' cutoff, in our DFT code, 2 runs (108 atoms): 220 to 347 s each on 4 vCPUs (AMD EPYC 9755).", "the free atom in r²SCAN, in our DFT code (1 atoms): 92 s on 8 vCPUs (AMD EPYC).", "the free atom in r²SCAN+rVV10, in our DFT code (1 atoms): 97 s on 8 vCPUs (AMD EPYC).", "the free atom in PBEsol, in our DFT code (1 atoms): 85 s on 8 vCPUs (AMD EPYC).", "the free atom in HSE06, in our DFT code (1 atoms): 114 s on 8 vCPUs (AMD EPYC).", "the free atom in DD-PBE0, in our DFT code (1 atoms): 876 s on 8 vCPUs (AMD EPYC 9755).", "the guest's own crystal, relaxed in r²SCAN, in our DFT code (1 atoms): 15 s on 8 vCPUs (AMD EPYC).", "the guest's own crystal, relaxed in r²SCAN+rVV10, in our DFT code (1 atoms): 14 s on 8 vCPUs (AMD EPYC).", "the guest's own crystal, relaxed in PBEsol, in our DFT code (1 atoms): 9 s on 8 vCPUs (AMD EPYC)."]}